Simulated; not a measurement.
{"formula": "Ag4Sn3Se8", "space_group": "R-3m", "property": "lattice thermal conductivity", "of": {"temperature_K": 300}, "method": {"name": "the phonons' Boltzmann equation with three-phonon, four-phonon and isotope scattering but none by electrons, and wave-like tunnelling between branches, on forces from r²SCAN+rVV10", "program": "The DFT code, phono3py 4.13 and FourPhonon 1.3, with our own scripts for the force constants", "known_error": "In our tests near 300 K, some in PBEsol, crystals that were too anharmonic for this method or had imaginary modes came out at 0.3 to 4 times the measured value."}, "notes": ["The crystal is taken as perfectly ordered, and any mixing of its elements on one kind of site, as in a solid solution, would usually lower the conductivity, and greatly if their masses differ widely.", "An element's sites are numbered in the order in which the structure lists them.", "The supercells' electrons are smeared by 0.2 eV, which weakens any anomaly that comes from the Fermi surface.", "Wavevectors q are in the reciprocal axes of the conventional cell.", "The values leave out spin–orbit coupling.", "The remaining notes are on the crystal's structure and ground state.", "r²SCAN+rVV10 puts Cu's and Ag's filled d levels too high, so such a compound's gap is typically 0.6 to 1.1 eV too narrow, and can close."], "caution": "Some of these results are doubtful; see the notes after them.", "values": {"conductivity_W_per_m_K": null}, "structure": {"cell": {"a": 7.9, "c": 20.408}, "sites": [["Ag", "3a", 0, 0, 0], ["Ag", "3b", 0, 0, 0.5], ["Ag", "6c", 0, 0, 0.3665], ["Sn", "9d", 0.5, 0, 0.5], ["Se", "6c", 0, 0, 0.2424], ["Se", "18h", 0.1559, 0.8441, 0.0886]], "relaxed_in": "r²SCAN+rVV10", "starting_structure": "a calculated one from the Alexandria database"}, "ground_state": {"method": "r²SCAN+rVV10", "program": "dft", "energy_above_hull_meV_per_atom": 27, "magnetic_order": "none"}, "notes_on_the_results": {"notes": ["The conductivity isn't settled, since at 300 K the calculated widths of its phonons are on average 10.0% of their frequencies, and we trust this perturbation theory only up to 8%. The fitted force constants give no imaginary phonon.", "The solution itself came to 0.54 W/(m K), as a mean over directions. That and the figures below may be far off, and count as no values. In our tests, crystals that were too anharmonic mostly came out at 0.4 to 0.9 times their measured conductivities, but CuI at 4 times. The force constants were fitted to the forces in 84 randomly displaced supercells, without the long-range forces of Born charges, which need a gap.", "By direction, the solution came to 0.52 W/(m K) in the plane of a and b, and 0.57 along c.", "In r²SCAN+rVV10 the crystal has no gap, or one of under 0.1 eV. Heat that electrons carry, which is most of a good metal's, is left out, and so is their scattering of phonons. In our test, InAs, InSb and black phosphorus, whose calculated gaps are under 0.1 eV, came within 13% of their measured conductivities. Cu, TiC and θ-TaN came within 15% of the lattice's part in published calculations that have that scattering, but W was 4 times as high. Al was about 2 to 3.5 times as high as published even without it. TiN, HfN, TaC and NbC, which were checked for their high values, were 4 to 9 times as high as published lattice parts.", "The heat capacity is 1.64 MJ/(m³ K). In displacements as large as classical thermal motion's, the cubic forces are 23% of the harmonic ones. The strongest bonds set that figure, which says little of a loosely held atom. Over all the modes, most of which carry little heat, the phonons' widths are on average 10.0% of their frequencies. Four-phonon collisions make 19% of the scattering of those that carry the heat.", "Half of the heat is carried by phonons below 30 cm⁻¹, and nine tenths below 133, in a spectrum that reaches 234. Half is carried by free paths of over 3.6 nm, in modes that hold 1.1% of the heat capacity. Half is carried by phonons that are faster than 1.4 km/s, and half by those that live longer than 2.2 ps. These medians follow whichever modes still carry the heat, so more scattering can raise them.", "By frequency, in steps of 20 cm⁻¹ from zero, the shares of the heat are 22, 34, 13, 9, 6, 3, 4, 3 and 2%, with 4% above 180. By branch, counted from the lowest at each wavevector, the first 6 carry 15, 24, 15, 2, 2 and 1%, and the other 39 together 40%.", "These are the 8 modes with the largest shares of the heat on this mesh of 441 wavevectors, each with its number of equivalent wavevectors, its frequency, speed and lifetime, and their joint share: branch 3 at q = (0, 0, 1/3), ×2, 23 cm⁻¹, 4.1 km/s, 11 ps, 5.6%; branch 3 at q = (1/7, 0, 0), ×6, 25 cm⁻¹, 3.2 km/s, 3.4 ps, 3.9%; branch 2 at q = (1/7, 0, 1/3), ×6, 18 cm⁻¹, 2.4 km/s, 7.8 ps, 3.8%; branch 3 at q = (0, 1/7, 1/3), ×6, 28 cm⁻¹, 3.1 km/s, 4.4 ps, 3.6%; branch 1 at q = (1/7, 0, 0), ×6, 7 cm⁻¹, 1.3 km/s, 19 ps, 3.5%; branch 2 at q = (0, 1/7, 1/3), ×6, 19 cm⁻¹, 1.9 km/s, 7.8 ps, 2.5%; branch 2 at q = (1/7, 0, 0), ×6, 11 cm⁻¹, 1.5 km/s, 9.2 ps, 2.3%; branch 7 at q = (0, 1/7, 2/3), ×6, 46 cm⁻¹, 3.1 km/s, 2.6 ps, 1.7%. The modes nearest Γ also stand for the longer waves that the mesh misses, so their shares, and those of the lowest frequencies, depend on the mesh. The four-phonon rates are sampled at random, so the lifetime and share of a mode that is scattered mostly that way can be far off.", "It would be 13% higher without four-phonon scattering, the same with one isotope of each element, and the same by relaxation times, which treat every collision as resisting the flow. Tunnelling between modes gives 49% of it, or 0.27 W/(m K), which is left out of the shares of the heat above. Our own correction for the longest sound waves, which phono3py's mesh samples poorly, gives 6% of the conductivity. In grains of 100 nm, whose walls scatter every phonon, it is 0.52 W/(m K), or 96% as much. That includes 0.27 W/(m K) of tunnelling, which was calculated again with the walls' scattering added to the modes' widths. Of the heat in those grains, tunnelling aside, half is carried below 34 cm⁻¹ and nine tenths below 138, and the lowest three branches carry 50%. With tunnelling, the conductivity within such a grain is 0.51 W/(m K) along a, 0.51 along b and 0.53 along c. Tunnelling isn't calculated again for the mean values without four-phonon scattering and with one isotope of each element, but is held at 0.27 W/(m K).", "By the fitted force constants, the lowest optical mode at Γ is 37 cm⁻¹, moving the atoms mostly perpendicular to c, with 67% of its kinetic energy on Ag (67% on Ag3) and 33% on Se (33% on Se2); and the lowest mode of the waves that double the cell, at q = (0, 0, 3/2), is 14 cm⁻¹, moving the atoms mostly perpendicular to c, with 42% of its kinetic energy on Se (30% on Se2 and 13% on Se1), 31% on Sn and 27% on Ag (23% on Ag3). Under 40 cm⁻¹ the fit can be off by tens of cm⁻¹, and can hide a weak instability. A mode can be low because its atoms are heavy, so these shares needn't show which atom is held most loosely.", "At 300 K its phonons are strongly damped. Heat then also shifts their frequencies, which is left out, and can change the value by a third or more.", "A separate calculation of its harmonic spectrum, by frozen waves, found no imaginary mode at its own wavevectors."]}, "run_times": {"this_property": ["Drawing of randomly displaced supercells: 1 s on 4 vCPUs (Intel Xeon).", "r²SCAN+rVV10 single point, 88 runs: from 20 s (60 atoms, 12 k-points) to 3.2 min (75 atoms, 18 k-points) on 16 vCPUs, summing to 2.0 h.", "phono3py and FourPhonon, phonon Boltzmann transport with three-phonon scattering and randomly sampled four-phonon processes, after a fit of force constants to given forces (15 atoms, 441 three-phonon q-points): 3.1 min on 16 vCPUs (AMD EPYC).", "Together these used 33 vCPU-hours."]}}